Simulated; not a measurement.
{"formula": "AgZn2AlS4", "space_group": "I-42m", "property": "Pockels effect", "method": {"name": "r²SCAN perturbation theory for χ⁽²⁾, the Raman tensors, the Born charges and the vibrations at Γ, in a clamped cell at 0 K and at low optical frequency", "program": "The DFT code, with our own scripts for combining those by Veithen, Gonze and Ghosez's formula", "known_error": "In our tests on ten bulk crystals with gaps over 1.5 eV in r²SCAN, a main entry was typically 16% from the measured one and 0.6 to 1.3 times it, but three or four times off against films of AlN and GaN, and other entries were rougher."}, "notes": ["r is in Voigt's notation, with x, y and z along a, b and c. Symmetry gives the entries that aren't listed, and all change sign in the inverted crystal.", "Each largest value is over all polarisations of the light and directions of the field. The field's sense, which isn't given, is the one that makes r positive, and its parts' signs follow that.", "A field E changes the refractive index n by −n³rE/2.", "The remaining notes are on the crystal's structure and ground state.", "r²SCAN puts Cu's and Ag's filled d levels too high, so such a compound's gap is typically 0.6 to 1.1 eV too narrow, and can close."], "structure": {"cell": {"a": 5.538, "c": 10.63}, "sites": [["Ag", "2a", 0, 0, 0], ["Zn", "4d", 0, 0.5, 0.25], ["Al", "2b", 0, 0, 0.5], ["S", "8i", 0.2292, 0.2292, 0.3711]], "relaxed_in": "r²SCAN", "starting_structure": "a calculated one from the Alexandria database"}, "values": {"largest_r_pm_per_V": 2.0, "largest_n3r_pm_per_V": 25.2, "largest_n3r_over_the_permittivity_along_the_field_pm_per_V": 3.04, "of_the_largest_r": {"light_polarised": "at θ = 53° from z and φ = 45° from x", "field": "at θ = 59° from z and φ = 45° from x", "electrons_part_pm_per_V": 1.14, "ions_part_pm_per_V": 0.86, "clamped_permittivity_along_the_field": 8.28, "vibrations_that_give_most": [{"frequency_cm-1": 182, "part_pm_per_V": 0.45, "kinetic_energy": "38% on S, 32% on Zn, 16% on Ag and 14% on Al"}, {"frequency_cm-1": 295, "part_pm_per_V": 0.16, "kinetic_energy": "77% on S and 17% on Zn"}, {"frequency_cm-1": 231, "part_pm_per_V": 0.12, "kinetic_energy": "54% on Zn and 37% on S"}]}, "r_pm_per_V": {"r41": 1.78, "r63": 1.64}, "electrons_parts_pm_per_V": {"r41": 1.0, "r63": 0.97}, "ions_parts_pm_per_V": {"r41": 0.78, "r63": 0.67}, "refractive_indices_for_light_polarised": {"across c": 2.335, "along c": 2.304}}, "ground_state": {"method": "r²SCAN", "program": "dft", "energy_above_hull_meV_per_atom": 13, "magnetic_order": "none"}, "notes_on_the_results": {"notes": ["The electrons' response keeps r²SCAN's own gap, which is about 2.4 eV on its k-mesh, though a mesh can miss the band edges. The cell is clamped, as above its acoustic resonances, so the part that a piezoelectric strain adds is left out.", "The product n³r is largest for about the same light and field as r.", "The ratio of n³r to the clamped permittivity along the field is largest for about the same light and field as r."]}, "run_times": {"this_property": ["r²SCAN DFPT Raman tensors and χ⁽²⁾ with their ground state (8 atoms, 4×4×4 k-mesh, 6×6×6 k-mesh for the density and further k-points of its own for the field's response): 82 s on 16 vCPUs (AMD EPYC).", "r²SCAN DFPT Γ-point phonons, permittivity and Born charges with their ground state (8 atoms, 5×5×5 k-mesh, further k-points of its own for the field's response): 22 s on 16 vCPUs (AMD EPYC).", "Together these used 28 vCPU-minutes."]}}